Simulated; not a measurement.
{"step": "Rh(CH2CHCH2)* + H* → Rh* + CH3CHCH2*", "face": "MnP-type RhSi(011)", "about": "Part of a network of reactions for the thermal atomic layer deposition of RhSi on itself. The slab was cut from the crystal at rev-vdW-DF2's lattice (a = 5.570, b = 3.107, c = 6.393 Å), and is 7.0 Å thick, with its lowest 50% of atoms held and Si outermost. In rev-vdW-DF2 it had the lowest surface energy of 38 endings of 9 low-index faces that aren't polar, each in its smallest cell, at chemical potentials midway between those of the film's equilibria with its two neighbouring solids. In rev-vdW-DF2's tests of this slab with Cl, CO and an adatom, a finer k-mesh than the energies' moved an energy of adsorption by up to 0.02 eV (1.2%), and more held layers by 0.05 eV (3.8%), where the percentages are of those energies' mean size. The film is taken to be this form of the crystal, though it may grow in another, or be amorphous.", "method": "Plane-wave PAW DFT in our DFT code. rev-vdW-DF2 made the structures and vibrations, from starts that learned potentials proposed, and r²SCAN+rVV10, optB88-vdW and RPBE are single points on those structures. optB88-vdW is close kin to rev-vdW-DF2, so their agreement shows little, and RPBE has no dispersion, so it binds large fragments too weakly. A star marks what is adsorbed. Each fragment is alone in its cell on a clean face, where a film that grows is crowded and rough. Energies are electronic, with no zero-point energy unless they say so. The slab is Rh48Si48, with its lowest 48 atoms held, in a cell of 1.58 nm² by 25 Å, with a dipole correction. Its k-mesh is 2×2 shifted for structures and 2×2 shifted for energies, which are extrapolated from a Gaussian smearing of 0.2 eV. Each energy had a search for lower electronic states. rev-vdW-DF2's also tested for a magnet, and the other methods have spin only where it found one. Reactants and products are each at their lowest found, and apart, from runs that aren't among those timed here.", "search": "The learned potential PET-MAD began 64 scans, and refined the lowest. Another learned potential climbed from 32 copies of the lowest tops.", "known_errors": ["Against 9 binding energies of H, O and small molecules on Ru, Rh and Ir, derived from measurements, the mean absolute error was 0.33 eV (29% of the mean size) in rev-vdW-DF2, 0.49 (43%) in r²SCAN+rVV10, 0.33 (29%) in optB88-vdW and 0.29 (25%) in RPBE. In rev-vdW-DF2, all of them were too strong. RPBE's error is mostly that of NH₃ and two alkanes, which it binds too weakly or not at all. In rev-vdW-DF2, 7 differences between them of over 0.2 eV (0.61 on average) were 25% off, and 100% had the right sign. So rev-vdW-DF2 missed our pass mark (0.2 eV and 25%, with differences under 50% off and 85% right in sign). Trends between faces are barely tested. No measured case had a halogen, a precursor or a large ligand, or was on Mo or a compound.", "In all 26 whole reactions that were checked against tabulated enthalpies (of metal halides, carbonyls and RuO₄), all four methods put the way from the gaseous precursor to the film too far uphill, by a mean 1.6 to 1.9 eV a molecule (47% to 57% of the mean size). Their spread doesn't show this error, and how it's shared among the steps is unknown.", "A random 162 steps were searched again on PET-MAD alone, about three times as hard and from another seed. In rev-vdW-DF2 its top was over 0.1 eV lower (about 14% of a typical barrier) in 24, and that much higher in 11. Only 10 of the lower ones were converged saddles that lead to the products, and those were at most 0.5 eV lower.", "As a test of the program alone, VASP made r²SCAN+rVV10 single points on the same structures for 1099 steps of smaller fragments without spin. Its barriers differed from our DFT code's by a mean 0.004 eV (0.6% of their mean size), and by at most 0.03."], "outcome": "Its barrier is unknown, which doesn't show that the step is slow. DFT converged no saddle on the lowest proposed path, and gave no sound estimate of its top.", "reaction_energy_eV": {"rev-vdW-DF2": 0.77, "r²SCAN+rVV10": 0.92, "optB88-vdW": 0.68, "RPBE": 0.72, "range": "0.24 eV, 31% of their mean size (0.24 eV without RPBE)", "signs": "agree"}, "run_times": ["a search for a fragment's poses with the learned potential PET-MAD (105 atoms): 598 s on 16 vCPUs (AMD EPYC).", "a search for a step's saddles with the learned potential PET-MAD (106 atoms): 4,791 s on 16 vCPUs (AMD EPYC).", "rev-vdW-DF2 search for a saddle and its ends in our DFT code, with the learned potential PET-MAD choosing the steps (106 atoms): 2,504 s on 16 vCPUs (AMD EPYC).", "rev-vdW-DF2 relaxation of a slab in our DFT code (96 atoms): 34 s on 16 vCPUs (AMD EPYC).", "rev-vdW-DF2 single point on a slab in our DFT code, with a search for lower electronic states, 2 runs (96 atoms): 30 to 213 s each on 16 vCPUs (AMD EPYC).", "r²SCAN+rVV10 single point on a slab in our DFT code, with a search for lower electronic states (96 atoms): 138 s on 16 vCPUs (AMD EPYC).", "optB88-vdW single point on a slab in our DFT code, with a search for lower electronic states (96 atoms): 26 s on 16 vCPUs (AMD EPYC).", "RPBE single point on a slab in our DFT code, with a search for lower electronic states (96 atoms): 19 s on 16 vCPUs (AMD EPYC).", "searches for saddles and their ends with a learned potential, and not DFT (106 atoms): 11 s on one shared H100.", "rev-vdW-DF2 relaxation of a held top in our DFT code, with the learned potential PET-MAD choosing the steps (106 atoms): 188 s on 16 vCPUs (AMD EPYC)."]}